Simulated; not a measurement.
{"formula": "Mg30CoVO32", "space_group": "P4/mmm", "property": "orbital make-up of the electronic states", "method": {"name": "r²SCAN+U (U = 2.3 eV on Co and 1 eV on V), with Löwdin's projections of the states", "program": "our DFT code", "known_error": "In our tests on eleven compounds of Cr to Ni, VASP's U, which acts on other orbitals than our DFT code's, gave the d states 1 to 9 points more of the valence edge, in one made the lowest empty state another band's, and moved the d states' centre up by up to 0.4 eV and the anion's p down by up to 0.6 in the five where those were compared, while another choice of orbitals often changes a share by 10 to 60% of itself."}, "notes": ["Our DFT code projects the states on free atoms' orbitals, made orthogonal by Löwdin's method, and our own script averages over energy, so counts and shares are approximate.", "A shell's centre is the mean energy of the middle 80% of its filled states, over all its element's atoms, and its marks are the means around their 10% and 90% points. Its count includes its share of the bonds, so a formally empty shell has one too.", "What a shell has below the lowest energy that is counted, as in the 2s bands of N, O and F, is left out, so its count can be short.", "Energies are from the valence-band top, and states are counted down to −12 eV. A shell may have gaps between its marks, so its centre is a mean and needn't be a level. Weight in a distant band can pull a mark far out, and the centre too.", "The U lowers the filled states of the shell that it acts on and raises the empty ones, so these figures depend on its size.", "The shares of the highest filled and the lowest empty state are means over any states that are degenerate with them. Those within 0.3 eV can differ, since a flatter band nearby can outweigh that state.", "The rest of the states lies in shells that aren't named, such as most elements' outer s, or in no orbital, as between the atoms. Most metals' empty p shells aren't projected on, so their neighbours' counts and shares take in part of that weight.", "The remaining notes are on the crystal's structure and ground state.", "In our tests on oxides, the gap in r²SCAN with a U missed measured ones by 0.5 eV on average, and was about as often too wide as too narrow.", "r²SCAN+U can choose the wrong magnetic order, or give one to a crystal that really has none."], "caution": "The crystal's structure or ground state is in some doubt; see the notes after the results.", "structure": {"cell": {"a": 8.424, "c": 8.42}, "sites": [["Mg", "1a", 0, 0, 0], ["Mg", "1b", 0, 0, 0.5], ["Mg", "2e", 0, 0.5, 0.5], ["Mg", "2f", 0, 0.5, 0], ["Mg", "4j", 0.2502, 0.2502, 0], ["Mg", "4k", 0.2496, 0.2496, 0.5], ["Mg", "8s", 0.25, 0, 0.2499], ["Mg", "8t", 0.2494, 0.5, 0.2493], ["Co", "1c", 0.5, 0.5, 0], ["V", "1d", 0.5, 0.5, 0.5], ["O", "2g", 0, 0, 0.25], ["O", "2h", 0.5, 0.5, 0.2479], ["O", "4i", 0, 0.5, 0.2499], ["O", "4l", 0.2496, 0, 0], ["O", "4m", 0.2495, 0, 0.5], ["O", "4n", 0.246, 0.5, 0], ["O", "4o", 0.2457, 0.5, 0.5], ["O", "8r", 0.2504, 0.2504, 0.25]], "relaxed_in": "r²SCAN+U (U = 2.3 eV on Co and 1 eV on V)", "starting_structure": "a calculated one from the Materials Project"}, "values": {"filled_shells": {"Co 3d": {"electrons_per_atom": 7.2, "centre_eV": -4.49, "lower_mark_eV": -7.2, "upper_mark_eV": -2.3}, "V 3d": {"electrons_per_atom": 3.6, "centre_eV": -1.13, "lower_mark_eV": -6.0, "upper_mark_eV": 0.0}, "O 2p": {"electrons_per_atom": 5.5, "centre_eV": -4.88, "lower_mark_eV": -6.8, "upper_mark_eV": -3.6}}, "shares_within_0.3_eV_of_the_valence_band_top_percent": {"V 3d": 85, "O 2p": 12, "Co 3d": 1, "the rest": 2}, "shares_within_0.3_eV_of_the_conduction_band_bottom_percent": {"Co 3d": 91, "O 2p": 5, "V 3d": 2, "the rest": 2}, "shares_of_the_highest_filled_state_percent": {"V 3d": 84, "O 2p": 13, "Co 3d": 1, "the rest": 1}, "shares_of_the_lowest_empty_state_percent": {"Co 3d": 93, "O 2p": 5, "the rest": 2}}, "ground_state": {"method": "r²SCAN+U", "program": "our DFT code", "energy_above_hull_meV_per_atom": 18, "magnetic_order": "ferrimagnetic"}, "notes_on_the_results": {"notes": ["The remaining notes are on the crystal's structure and ground state.", "The lowest calculated mixture of competing phases rests on the fitted energy of Co, with which that metal's compounds are usually off by 0.1 eV for each of its atoms, and seldom by over 0.3. Alloys and other metal-rich compounds of Co are left out in r²SCAN+U, and one of them might lower the mixture.", "The electrons with a U may settle in several states, and this is the lowest that a search found in this cell."]}, "run_times": {"this_property": ["Our DFT code, r²SCAN+U single point with density of states (64 atoms, 3×3×3 k-mesh, 7×7×7 k-mesh for the density of states, spin-polarised): 12 min on 16 vCPUs (Intel Xeon)."]}}